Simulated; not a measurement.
{"formula": "Fr2SnTeSe2", "space_group": "C2/m", "property": "relaxed structure and formation energy", "method": {"name": "r²SCAN+rVV10", "program": "dft", "known_error": "On compounds with a large volume per atom in our tests, it missed measured formation enthalpies by 0.06 eV per atom and volumes by 1.7% on average."}, "notes": ["The values with spin–orbit coupling rest on a further run, with no atom moved. All the others leave it out.", "The hull is built from a list of measured and predicted phases of these elements, in the same method. Most of those were relaxed by a learned potential and then loosely by DFT, which in a few left the potential's cell as it was.", "A label such as Fr1 counts that element's sites, in the structure's order.", "Our list of phases has no other structure of this formula, so none was compared.", "Nearly all the compounds of Fr from which the hull is built are copies of like elements' compounds, so a missing competing phase is likelier than usual.", "Francium has no stable isotope, so this crystal is radioactive.", "The gap in r²SCAN+rVV10 is typically 20 to 30% too narrow, by our tests."], "structure": {"cell": {"a": 14.788, "b": 7.726, "c": 10.854, "beta": 123.78}, "sites": [["Fr", "4i", 0.0802, 0, 0.3608], ["Fr", "4i", 0.2804, 0, 0.153], ["Sn", "4i", 0.3837, 0, 0.8132], ["Te", "4i", 0.4027, 0, 0.5809], ["Se", "4g", 0, 0.251, 0], ["Se", "4i", 0.1998, 0, 0.7661]], "relaxed_in": "r²SCAN+rVV10", "before_relaxation": {"source": "a guess, made by putting other elements into another crystal's structure, with its cell estimated from like compounds, by learned potentials and a fit to DFT's volumes", "space_group": "C2/m", "cell": {"a": 15.355, "b": 7.778, "c": 11.14, "beta": 125.35}, "sites": [["Fr", "4i", 0.0788, 0, 0.3656], ["Fr", "4i", 0.2832, 0, 0.1573], ["Sn", "4i", 0.3814, 0, 0.8137], ["Te", "4i", 0.3977, 0, 0.5816], ["Se", "4g", 0, 0.2469, 0], ["Se", "4i", 0.2015, 0, 0.7699]]}}, "values": {"formation_energy_eV_per_atom": -0.995, "energy_above_hull_meV_per_atom": 0, "band_gap_eV": 1.76, "gap_is_direct": false, "least_direct_gap_eV": 1.82, "density_g_per_cm3": 5.48, "volume_Å3_per_atom": 42.95, "magnetic_order": "none", "formation_energy_with_spin_orbit_eV_per_atom": -0.996, "band_gap_with_spin_orbit_eV": 1.69, "least_direct_gap_with_spin_orbit_eV": 1.76, "dimensions_of_bonding": 3, "is_polar": false, "nearest_neighbours_Å": {"Sn–Se": 2.47, "Sn–Te": 2.69, "Fr–Se": 3.56}, "neighbours": {"Fr1": "4 Se (1 at 3.56, 1 at 3.72 and 2 at 3.92 Å) and 3 Te (2 at 3.90 and 1 at 3.97 Å) [distorted FrSe₄Te₃ pentagonal bipyramid]", "Fr2": "5 Se (1 at 3.67, 2 at 3.94 and 2 at 4.01 Å) and 2 Te at 3.91 and 3.94 Å [2 more Se at 4.80 Å]", "Sn": "3 Se (1 at 2.47 and 2 at 2.63 Å) and 1 Te at 2.69 Å [SnSe₃Te tetrahedron, angles 94 to 119°]", "Te": "1 Sn at 2.69 Å and 5 Fr at 3.90 to 3.97 Å", "Se1": "2 Sn at 2.63 Å (86° apart) and 4 Fr (2 at 3.92 and 2 at 4.01 Å)", "Se2": "1 Sn at 2.47 Å and 5 Fr at 3.56 to 3.94 Å"}, "shortest_distances_of_other_pairs_Å": {"Sn–Sn": 3.57}, "lowest_mixture_of_other_formulas": [{"formula": "Fr2SnSe3", "space_group": "C2/m", "share_of_atoms": 0.667, "formation_energy_eV_per_atom": -1.068, "structure_is_by_analogy": true}, {"formula": "Fr3SnTe3", "space_group": "C2/c", "share_of_atoms": 0.156, "formation_energy_eV_per_atom": -1.017, "structure_is_by_analogy": true}, {"formula": "Fr2SnTe4", "space_group": "Pnma", "share_of_atoms": 0.156, "formation_energy_eV_per_atom": -0.743, "structure_is_by_analogy": true}, {"formula": "SnTe", "space_group": "Fm-3m", "share_of_atoms": 0.022, "formation_energy_eV_per_atom": -0.283, "structure_is_from": "the Materials Project"}], "energy_above_that_mixture_meV_per_atom": -3}, "notes_on_the_results": {"notes": ["DFT reaches this structure both by itself and after a learned potential has taken the relaxation's first steps. No distortion of lower symmetry was looked for, except any that an order of spins or orbitals brings, so the crystal may be unstable against one.", "Through its 1 Te and 3 Se, Sn shares an edge with 1 Sn. That count leaves out Fr.", "The formation energy is relative to bcc Fr (a calculated form, as the solid has never been made), grey Sn, trigonal Te and trigonal Se.", "The relaxed crystal is itself among the listed phases, one built by analogy with a form of Cs₂SnTeSe₂.", "No moments survive from a start with parallel spins.", "The band gap is indirect, from the zone-boundary point k = (1, 0, 0) to Γ. The least direct gap lies at Γ. Here k is in the reciprocal axes of the conventional cell."]}, "run_times": {"relaxation_and_ground_state": ["The learned potential PET-MAD, first guess at the structure, which DFT may not use (12 atoms): 7 s on 4 vCPUs (AMD EPYC).", "r²SCAN+rVV10 single point, 3 runs (12 atoms): from 50 s (16 k-points) to 1.9 min (18 k-points, spin-polarised) on 4 vCPUs (Intel Xeon), summing to 4.4 min.", "r²SCAN+rVV10 relaxation, 3 runs (12 atoms): from 47 s (100 k-points, 2 steps) to 3.0 min (18 k-points, 11 steps) on 16 vCPUs (Intel Xeon), summing to 5.2 min.", "r²SCAN+rVV10 single point with band energies, 2 runs (12 atoms, 24 k-points): 27 s (bands at 20 k-points) and 44 s (bands at 60 k-points) on 16 vCPUs (Intel Xeon).", "r²SCAN+rVV10+SOC single point with band energies (12 atoms, 16 k-points, bands at 9 k-points): 95 s on 16 vCPUs (Intel Xeon).", "Together these used 2.4 vCPU-hours."]}}